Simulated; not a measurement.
{"formula": "MgFe2Al9", "space_group": "P6/mmm", "property": "altermagnetism and spin splitting", "method": {"name": "r²SCAN", "program": "dft", "known_error": "Its classing of a given order agreed with a second analysis for all 137 antiferromagnets in our tests, so it is as sure as the calculated order and structure."}, "notes": ["The remaining notes are on the crystal's structure and ground state.", "r²SCAN puts the magnetic metals Cr, Fe and Co too low in energy beside many of their compounds, so one that has been made can seem unstable, most of all where that element is among its competing phases.", "r²SCAN can give a metal moments that are too large, or that the real one lacks, and can choose the wrong order."], "values": {"is_altermagnet": false, "largest_spin_moment_within_a_sphere_μB": 1.04}, "structure": {"cell": {"a": 8.236, "c": 3.268}, "sites": [["Mg", "1a", 0, 0, 0], ["Fe", "2c", "1/3", "2/3", 0], ["Al", "3f", 0.5, 0, 0], ["Al", "6m", 0.1987, 0.3974, 0.5]], "relaxed_in": "r²SCAN", "starting_structure": "a guess, made by putting other elements into another crystal's structure, and relaxing or resizing it with learned potentials"}, "ground_state": {"method": "r²SCAN", "program": "dft", "energy_above_hull_meV_per_atom": 60, "magnetic_order": "antiferromagnetic"}, "notes_on_the_results": {"notes": ["In the calculated order, spins are parallel out to 3.27 Å, and opposed in 2/3 of the Fe–Fe pairs at 4.76 Å and in 2/3 at 5.77 Å. The real crystal's pattern can be another.", "It isn't an altermagnet, since a translation takes one spin's atoms to the other's, which makes the two spins' bands the same at every k-point. None of the orders that were searched is one."]}}